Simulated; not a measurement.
{"formula": "TlInGeF6", "space_group": "P3m1", "property": "relaxed structure and formation energy", "method": {"name": "r²SCAN", "program": "our DFT code", "known_error": "On oxides and halides in our tests, it missed measured formation enthalpies by 0.07 eV per atom and volumes by 1% on average. Its competing phases and elements may have used any of our builds. Put on one zero, their energies agreed within 0.13 meV per atom in nine of ten, but about one magnetic run in fifty ended in another state."}, "notes": ["The values with spin–orbit coupling rest on a further run, with no atom moved. All the others leave it out. In our tests on six compounds, our DFT code and VASP differed by 0.01 eV per atom on average in the coupling's effect on the formation energy.", "The hull is built from a list of measured and predicted phases of these elements, in the same method. Most of those were relaxed by a learned potential and then loosely by DFT, which in a few left the potential's cell as it was.", "Without spin–orbit coupling, which lowers free atoms of Tl, Pb, Bi and Po, the cohesive energy is too high.", "A label such as F1 counts that element's sites, in the structure's order.", "Our list of phases has no other structure of this formula, so none was compared.", "Without spin–orbit coupling, the gap in r²SCAN of a halide of Tl or Pb is typically about 10% too narrow.", "With spin–orbit coupling a gap in r²SCAN is usually too narrow, so it needn't be nearer the real one than the gap without."], "structure": {"cell": {"a": 5.834, "c": 4.905}, "sites": [["Tl", "1a", 0, 0, 0], ["In", "1b", "1/3", "2/3", 0.4226], ["Ge", "1c", "2/3", "1/3", 0.6698], ["F", "3d", 0.5185, 0.4815, 0.8759], ["F", "3d", 0.8143, 0.1857, 0.4608]], "relaxed_in": "r²SCAN", "before_relaxation": {"source": "a calculated one from the Alexandria database", "space_group": "P3m1", "cell": {"a": 5.957, "c": 5.073}, "sites": [["Tl", "1a", 0, 0, 0], ["In", "1b", "1/3", "2/3", 0.4362], ["Ge", "1c", "2/3", "1/3", 0.6538], ["F", "3d", 0.5189, 0.4811, 0.8571], ["F", "3d", 0.8139, 0.1861, 0.4487]]}}, "values": {"formation_energy_eV_per_atom": -2.396, "energy_above_hull_meV_per_atom": 81, "cohesive_energy_eV_per_atom": 3.91, "band_gap_eV": 4.02, "gap_is_direct": false, "least_direct_gap_eV": 4.1, "density_g_per_cm3": 5.81, "volume_Å3_per_atom": 16.06, "magnetic_order": "none", "formation_energy_with_spin_orbit_eV_per_atom": -2.371, "band_gap_with_spin_orbit_eV": 3.73, "least_direct_gap_with_spin_orbit_eV": 3.81, "dimensions_of_bonding": 3, "is_polar": true, "nearest_neighbours_Å": {"Ge–F": 1.81, "In–F": 2.91, "Tl–F": 2.94}, "neighbours": {"Tl": "12 F (3 at 2.94, 6 at 2.99 and 3 at 3.24 Å) [TlF₁₂ anticuboctahedron]", "In": "12 F (3 at 2.91, 6 at 2.93 and 3 at 3.27 Å)", "Ge": "6 F at 1.81 Å [GeF₆ octahedron]", "F1": "1 Ge at 1.81 Å, 2 In at 2.91 and 3.27 Å and 2 Tl at 2.99 Å", "F2": "1 Ge at 1.81 Å, 2 In at 2.93 Å and 2 Tl at 2.94 and 3.24 Å"}, "shortest_distances_of_other_pairs_Å": {"In–Ge": 3.58, "Tl–Ge": 3.74, "Tl–In": 3.95}, "lowest_mixture_of_other_formulas": [{"formula": "Tl2GeF6", "space_group": "P-3m1", "share_of_atoms": 0.5, "formation_energy_eV_per_atom": -2.462, "structure_is_from": "the Materials Project"}, {"formula": "InF3", "space_group": "R-3c", "share_of_atoms": 0.444, "formation_energy_eV_per_atom": -2.804, "structure_is_from": "the Materials Project"}, {"formula": "Ge", "share_of_atoms": 0.056}], "energy_above_that_mixture_meV_per_atom": 81}, "notes_on_the_results": {"notes": ["DFT reaches this structure both by itself and after a learned potential has taken the relaxation's first steps. No distortion of lower symmetry was looked for, except any that an order of spins or orbitals brings, so the crystal may be unstable against one.", "Through its 12 F, Tl shares faces with 2 Tl, 6 In and 3 Ge, and corners with 6 Tl and 3 Ge. Through its 12 F, In shares faces with 6 Tl, 2 In and 3 Ge, and corners with 6 In and 3 Ge. Through its 6 F, Ge shares faces with 3 Tl and 3 In, and corners with 3 Tl and 3 In.", "The formation energy is relative to hcp Tl, tetragonal In, diamond Ge and F₂ molecules.", "No moments survive from a start with parallel spins.", "The band gap is indirect, from H to K. The least direct gap lies at K."]}, "run_times": {"relaxation_and_ground_state": ["The learned potential PET-MAD, first guess at the structure, which DFT may not use (9 atoms): 12 s on 4 vCPUs (Intel Xeon).", "Our DFT code, r²SCAN single point, 3 runs (9 atoms): from 8 s (48 k-points) to 10 s (80 k-points, spin-polarised) on 4 vCPUs (Intel Xeon), summing to 28 s.", "Our DFT code, r²SCAN relaxation, 2 runs (9 atoms): 18 s (48 k-points, 8 steps) and 20 s (80 k-points, 9 steps) on 4 vCPUs (Intel Xeon).", "Our DFT code, r²SCAN relaxation (9 atoms, 384 k-points, 2 steps): 8 s on 16 vCPUs (Intel Xeon).", "Our DFT code, r²SCAN single point with band energies, 2 runs (9 atoms, 80 k-points): 14 s (bands at 19 k-points) and 23 s (bands at 70 k-points) on 4 vCPUs (Intel Xeon).", "Our DFT code, r²SCAN+SOC single point with band energies (9 atoms, 48 k-points, bands at 11 k-points): 28 s on 4 vCPUs (Intel Xeon).", "Our DFT code, r²SCAN+SOC single point with band energies (9 atoms, 48 k-points, with a search for the band edges over many further k-points): 10 s on 16 vCPUs (Intel Xeon).", "Together these used 14 vCPU-minutes."]}}